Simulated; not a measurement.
{"step": "iPr-dad* → 2 CH3CH(CH3)NCH*", "abbreviations": {"iPr-dad": "1,4-diisopropyl-1,4-diazabutadiene, C8H16N2"}, "face": "NiAl(110)", "about": "Part of a network of reactions for the thermal atomic layer deposition of NiAl on itself. The slab was cut from the crystal at rev-vdW-DF2's lattice (a = 2.881 Å), and is 6.2 Å thick, with its lowest 50% of atoms held and Al and Ni outermost. In rev-vdW-DF2 it had the lowest surface energy of 8 endings of 5 low-index faces that aren't polar, each in its smallest cell, at chemical potentials midway between those of the film's equilibria with its two neighbouring solids. In rev-vdW-DF2's tests of this slab with Cl, CO and an adatom, a finer k-mesh than the energies' moved an energy of adsorption by up to 0.02 eV (1.2%), a wider cell (where the site was the same) by 0.01 eV (1.1%), and more held layers by 0.04 eV (2.9%), where the percentages are of those energies' mean size.", "method": "Plane-wave PAW DFT in our DFT code. rev-vdW-DF2 made the structures and vibrations, from starts that learned potentials proposed, and r²SCAN+rVV10, optB88-vdW and RPBE are single points on those structures. optB88-vdW is close kin to rev-vdW-DF2, so their agreement shows little, and RPBE has no dispersion, so it binds large fragments too weakly. A star marks what is adsorbed. Each fragment is alone in its cell on a clean face, where a film that grows is crowded and rough. Energies are electronic, with no zero-point energy unless they say so. The slab is Al56Ni56, with its lowest 56 atoms held, in a cell of 1.64 nm² by 25 Å, with a dipole correction. Its k-mesh is 2×2 shifted for structures and 3×3 for energies, which are extrapolated from a Gaussian smearing of 0.2 eV. Each energy had a search for lower electronic states. rev-vdW-DF2's also tested for a magnet, and the other methods have spin only where it found one. Wavenumbers are with the slab held still, so by the reduced mass the stretch of a bond to one of its atoms is too low, by up to about half where that atom is much the lighter. Reactants and products are each at their lowest found, and apart, from runs that aren't among those timed here. Free molecules and solids were relaxed in rev-vdW-DF2 too, in cells and meshes of their own, and each method has one cutoff for them and the slab. Atoms count as bonded within 1.22 times the sum of their covalent radii plus 0.1 Å, and hollows of different stacking aren't told apart.", "search": "The learned potential PET-MAD began 18 scans and 40 guesses with the bonds half made, and refined the lowest, which it also tried at 24 other places. Another learned potential climbed from 32 copies of the lowest tops. DFT tried 4 of the lowest paths, and a lower one may exist. Moves between sites and conformers are taken to be faster than the step. One calculator jumped between all these structures, which is the likely cause of any warning on its trajectory's energy.", "known_errors": ["Against 15 barriers of small molecules on Ru, Rh, Ir and NiAl, derived from measurements (three are those of functionals that match molecular beams, one of them RPBE), the mean absolute error was 0.41 eV (46% of the mean size) in rev-vdW-DF2, 0.50 (55%) in r²SCAN+rVV10, 0.35 (39%) in optB88-vdW and 0.16 (18%) in RPBE. On average rev-vdW-DF2 put the 7 from the gas 0.56 eV (77%) too low, the 5 splittings on the surface 0.29 eV (31%) too low and the 3 recombinations 0.28 eV (22%) too high. In rev-vdW-DF2, 29 differences between them of over 0.2 eV (0.87 on average) were 58% off, and 86% had the right sign. So rev-vdW-DF2 missed our pass mark (0.2 eV and 25%, with differences under 50% off and 85% right in sign). RPBE met it. Trends between faces are barely tested. No measured case had a halogen, a precursor or a large ligand, or was on Mo or a silicide.", "A random 162 steps were searched again on PET-MAD alone, about three times as hard and from another seed. In rev-vdW-DF2 its top was over 0.1 eV lower (about 14% of a typical barrier) in 24, and that much higher in 11. Only 10 of the lower ones were converged saddles that lead to the products, and those were at most 0.5 eV lower.", "As a test of the program alone, VASP made r²SCAN+rVV10 single points on the same structures for 1099 steps of smaller fragments without spin. Its barriers differed from our DFT code's by a mean 0.004 eV (0.6% of their mean size), and by at most 0.03."], "outcome": "The top is a saddle that was converged on DFT's forces, with a negative curvature along its mode. DFT relaxations from its two sides gave the structures before and after it. Those could stop at 0.05 eV/Å, so either may be a shelf and no true minimum.", "top_above_the_reactants_eV": {"rev-vdW-DF2": 0.8, "r²SCAN+rVV10": 0.71, "optB88-vdW": 0.85, "RPBE": 0.95, "range": "0.24 eV, 29% of their mean size (0.14 eV without RPBE)"}, "top_above_the_free_molecule_eV": {"rev-vdW-DF2": -1.35, "r²SCAN+rVV10": -1.72, "optB88-vdW": -1.4, "RPBE": 0.96, "range": "2.68 eV, 197% of their mean size (0.37 eV without RPBE)", "signs": "differ, but only by RPBE's"}, "reaction_energy_eV": {"rev-vdW-DF2": 0.06, "r²SCAN+rVV10": -0.18, "optB88-vdW": 0.16, "RPBE": 0.07, "range": "0.34 eV, 289% of their mean size (0.34 eV without RPBE)", "signs": "differ"}, "rates": {"about": "By transition-state theory, at kT/h over the highest in free energy of the top and the two sides, with no tunnelling, diffusion or count of equivalent paths. Where two fragments meet, a constant is per site, and is to be multiplied by both coverages. The adsorbate's atoms vibrate harmonically on a rigid slab, with imaginary modes and those under 50 cm⁻¹ raised to that, which understates the entropy of what is loosely bound.", "°C": [200, 300, 400], "forward": {"rev-vdW-DF2_zero_point_change_to_the_top_eV": -0.08, "rev-vdW-DF2_prefactor_over_the_top_at_300_°C_per_s": "3.1e+12", "log10_rate_constant_per_s": {"rev-vdW-DF2": [4.7, 6.1, 7.1], "r²SCAN+rVV10": [5.6, 6.9, 7.8], "optB88-vdW": [4.2, 5.7, 6.7], "RPBE": [3.1, 4.8, 6.0], "range": [2.5, 2.1, 1.8], "range_without_RPBE": [1.4, 1.2, 1.1]}}, "backward": {"rev-vdW-DF2_zero_point_change_to_the_top_eV": 0.01, "rev-vdW-DF2_prefactor_over_the_top_at_300_°C_per_s": "2.0e+12", "log10_rate_constant_per_s": {"rev-vdW-DF2": [4.3, 5.7, 6.7], "r²SCAN+rVV10": [2.7, 4.4, 5.5], "optB88-vdW": [4.9, 6.2, 7.1], "RPBE": [2.8, 4.5, 5.6], "range": [2.2, 1.8, 1.6], "range_without_RPBE": [2.2, 1.8, 1.6]}}, "from_the_gas": {"about": "Of an ideal gas that is trapped at every collision, and then either leaves or takes this step, on 15 sites a nm².", "collisions_per_site_and_s_at_10_Pa": [6800.0, 6200.0, 5700.0], "log10_chance_per_collision": {"rev-vdW-DF2": [0.0, 0.0, 0.0], "r²SCAN+rVV10": [0.0, 0.0, 0.0], "optB88-vdW": [0.0, 0.0, 0.0], "RPBE": [-17.1, -15.2, -13.9], "range": [17.1, 15.2, 13.9], "range_without_RPBE": [0.0, 0.0, 0.0]}}}, "in_rev-vdW-DF2": {"apart": {"iPr-dad*": "N to 1 Al and 1 Ni; C to 1 Ni; N to 1 Al", "CH3CH(CH3)NCH*": "C to 1 Al and 2 Ni; N to 1 Al and 1 Ni"}, "along_the_path": {"before": {"eV_against_the_top_on_the_structures_mesh": -0.73, "parting_C12–C14_Å": 1.42, "bonded": "N to 1 Al and 1 Ni; C to 1 Ni (×2); N to 1 Al"}, "top": {"eV_against_the_top_on_the_structures_mesh": 0.0, "parting_C12–C14_Å": 1.93, "bonded": "N to 1 Al and 1 Ni; C to 1 Al and 1 Ni; C to 1 Ni; N to 1 Al"}, "after": {"eV_against_the_top_on_the_structures_mesh": -0.57, "parting_C12–C14_Å": 2.86, "bonded": "N to 1 Al and 1 Ni; C to 1 Al and 2 Ni; C to 2 Ni; N to 1 Al"}}, "at_the_top": {"bonds_to_the_slab_Å": {"N11–Al(s)": [1.94], "N11–Ni(s)": [2.04], "C12–Ni(s)": [1.97], "C12–Al(s)": [2.35], "C14–Ni(s)": [1.89], "N16–Al(s)": [1.93]}, "own_bonds_Å": {"C1–C5": 1.52, "C5–C7": 1.52, "C5–N11": 1.5, "N11–C12": 1.4, "C14–N16": 1.34, "N16–C17": 1.49, "C17–C19": 1.52, "C17–C23": 1.53}, "bader_charge_e": -1.67, "bader_charges_e": {"C1": 0.01, "C5": 0.31, "C7": 0.02, "N11": -1.3, "C12": -0.1, "C14": 0.32, "N16": -1.33, "C17": 0.34, "C19": 0.01, "C23": 0.02}, "work_function_eV": {"clean": 4.87, "with_it": 4.0}, "d_band_centre_of_the_bonded_atoms_when_clean_eV": -1.54, "largest_move_of_a_slab_atom_Å": 0.41, "wavenumbers_cm-1": "444i 53 65 78 94 97 129 155 177 201 222 224 238 249 256 279 324 386 398 410 433 489 507 553 638 649 779 808 822 860 898 905 909 922 924 930 1048 1097 1112 1114 1129 1149 1154 1228 1255 1271 1295 1299 1321 1341 1345 1349 1364 1369 1417 1424 1426 1430 1438 1441 1443 1450 2865 2904 2921 2925 2932 2933 2943 2945 2993 2998 2999 3008 3011 3013 3018 3023", "structure_Å": "C1 0.00 0.00 3.26; H2 -0.05 -1.05 3.60; H3 0.22 0.62 4.14; H4 0.83 0.10 2.55; C5 -1.31 0.47 2.63; H6 -1.19 1.53 2.33; C7 -2.46 0.40 3.63; H8 -2.59 -0.62 4.02; H9 -2.26 1.07 4.48; H10 -3.41 0.72 3.16; N11 -1.66 -0.24 1.36; C12 -1.74 -1.64 1.36; H13 -1.27 -2.12 2.24; C14 -3.48 -2.40 1.70; H15 -3.20 -3.10 2.50; N16 -4.58 -1.66 1.90; C17 -5.26 -1.70 3.22; H18 -4.46 -1.63 3.98; C19 -6.20 -0.52 3.38; H20 -6.63 -0.51 4.39; H21 -5.68 0.44 3.21; H22 -7.02 -0.58 2.65; C23 -5.99 -3.03 3.44; H24 -6.37 -3.08 4.47; H25 -5.34 -3.89 3.26; H26 -6.85 -3.12 2.76; Al(s) -2.76 0.59 0.00; Ni(s) -0.24 -0.33 -0.11; Al(s) -0.37 -2.94 -0.03; Ni(s) -2.82 -2.44 -0.07; Al(s) -5.18 -1.13 0.14"}}, "notes": ["Whatever has over nine atoms other than H is in a wider cell than the rest. Each energy is taken against its own cell's clean slab.", "No barrier was sought between the gas and its adsorbed state."], "run_times": ["a search for a fragment's poses with the learned potential PET-MAD (138 atoms): 1,121 s on 16 vCPUs (AMD EPYC).", "a search for a step's saddles with the learned potential PET-MAD (138 atoms): 993 s on 16 vCPUs (AMD EPYC).", "rev-vdW-DF2 search for a saddle and its ends in our DFT code, with the learned potential PET-MAD choosing the steps, 2 runs (138 atoms): 1,117 to 1,645 s each on 16 vCPUs (AMD EPYC, Intel Xeon).", "rev-vdW-DF2 relaxation of a slab in our DFT code (112 atoms): 39 s on 16 vCPUs (AMD EPYC).", "rev-vdW-DF2 single point on a slab in our DFT code, with a search for lower electronic states, 3 runs (112 to 138 atoms): 30 to 538 s each on 16 vCPUs (AMD EPYC).", "r²SCAN+rVV10 single point on a slab in our DFT code, with a search for lower electronic states, 2 runs (112 to 138 atoms): 181 to 419 s each on 16 vCPUs (AMD EPYC).", "optB88-vdW single point on a slab in our DFT code, with a search for lower electronic states, 2 runs (112 to 138 atoms): 49 to 113 s each on 16 vCPUs (AMD EPYC).", "RPBE single point on a slab in our DFT code, with a search for lower electronic states, 2 runs (112 to 138 atoms): 39 to 96 s each on 16 vCPUs (AMD EPYC).", "searches for saddles and their ends with a learned potential, and not DFT (138 atoms): 20 s on one shared H100.", "rev-vdW-DF2 force constants of an adsorbate by finite differences in our DFT code, 5 runs (138 atoms): 936 to 1,453 s each on 16 vCPUs (AMD EPYC)."]}